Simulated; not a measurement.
{"formula": "HfAu", "space_group": "P4/nmm", "property": "relaxed structure and ground state", "method": {"name": "PBEsol", "program": "VASP 6.6.1", "in_general": "The crystal is relaxed with density functional theory in VASP, a plane-wave PAW code, using PBEsol, a GGA functional, with spin. DFT starts from a learned potential's guess (PET-MAD or PET-OMat) where that lies near the starting structure, and from the starting structure too where the guess goes far. A few collinear magnetic orders are tried wherever a moment survives, and the relaxation keeps the starting symmetry unless such an order lowers it. All this is at 0 K, for perfectly ordered crystals, without zero-point energy, spin–orbit coupling, a Hubbard U or long-range dispersion forces. VASP gives the energies, forces and stresses, and our own optimiser moves the atoms and the cell, with the stress corrected for the finite cutoff."}, "values": {"volume_Å3_per_atom": 18.8, "density_g_per_cm3": 16.58, "formation_energy_eV_per_atom": -0.576, "band_gap_eV": 0.0, "magnetic_order": "none"}, "structure": {"origin_choice": 2, "cell": {"a": 3.462, "c": 6.274}, "sites": [["Hf", "2c", 0.25, 0.25, 0.148], ["Au", "2c", 0.25, 0.25, 0.6275]], "relaxed_in": "PBEsol", "starting_structure": "a calculated one from the Materials Project", "before_relaxation": {"space_group": "P4/nmm", "origin_choice": 2, "cell": {"a": 3.484, "c": 6.321}, "sites": [["Hf", "2c", 0.25, 0.25, 0.1484], ["Au", "2c", 0.25, 0.25, 0.6286]]}}, "notes_on_the_results": {"notes": ["Relaxed HfAu: space group P4/nmm, 4 atoms in the primitive cell, 18.80 Å³ per atom, 16.58 g/cm³", "Neighbours: Hf has 6 Au (4 at 2.82, 1 at 3.01 and 1 at 3.27 Å) and 8 Hf (4 at 3.07 and 4 at 3.46 Å). Au has 6 Hf (4 at 2.82, 1 at 3.01 and 1 at 3.27 Å) and 4 Au at 2.92 Å.", "Formation energy: −0.576 eV per atom, from hcp Hf (space group P6_3/mmc) and fcc Au (space group Fm-3m).", "Magnetism: no moments. No lower state came from starting with parallel spins.", "Band gap (PBEsol): none, so it is a metal. The density of states at the Fermi level, averaged over about 0.1 eV, is 0.50 per eV per atom."]}, "run_times": {"this_calculation": ["VASP, PBEsol single point, 3 runs (4 atoms, light settings): from 15 s (294 k-points) to 28 s (64 k-points, spin-polarised) on 16 vCPUs (AMD EPYC), summing to 68 s.", "The learned potential PET-OMat, finite-difference Hessian to precondition DFT's relaxation, 2 runs (4 atoms): 7 to 8 s each on 4 vCPUs (Intel Xeon).", "VASP, PBEsol relaxation, 2 runs (4 atoms): 52 s (294 k-points, 4 steps) and 2.0 min (1,440 k-points, 3 steps) on 16 vCPUs (AMD EPYC).", "VASP, PBEsol single point with band energies (4 atoms, 576 k-points, bands at 160 k-points): 45 s on 16 vCPUs (AMD EPYC).", "Together these used 76 vCPU-minutes."]}}